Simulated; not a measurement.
{"molecule": "Cu(nacnac)(CNMe)", "what": "The cross section and rate for the ionisation of (N,N'-dimethyl-2,4-pentanediiminato)(methyl isocyanide)copper by electrons, with its polarisability, in the gas", "formula": "C9H16CuN3", "ligands": {"nacnac": "N,N'-dimethyl-2,4-pentanediiminato", "CNMe": "methyl isocyanide"}, "about": "Each species is calculated as one molecule in vacuum, in its lowest form found. Molecules are chosen to fill series, and some have never been made.", "series": ["The ions of Cu(CNMe)X, in the gas", "The ions of Cu(nacnac)L (L neutral), in the gas"], "method": {"structure": "The lowest form found of the neutral, a singlet, from starts that the learned potential OrbMol-v2 proposed. It was relaxed in ωB97X-D3(BJ), in PySCF.", "cross_section": "The binary-encounter-Bethe (BEB) model of Kim and Rudd (Phys. Rev. A 50, 3954), a formula with no fitted constant, on the binding and kinetic energies of Hartree–Fock orbitals from PySCF 2.15.1. Those are in def2-TZVP. The level with the largest share (99%) of the orbital that ωB97X-D3(BJ)'s ion lacks is moved to ωB97M-V's vertical ionisation energy, as is any that lies above that, and the others keep Hartree–Fock's energies, which are often too deep. The rates depend strongly on those levels, so they're rougher than the peak. It's the total over all the ions that a collision gives, but leaves out excitation followed by autoionisation. Orbitals of like energies are listed together. Atoms beyond Ne have that basis uncontracted, and SBKJC core potentials, after Huo and Kim (Chem. Phys. Lett. 319, 576). Ionisation from those cores is left out.", "on_G₀W₀'s_levels": "The same sum, on ωB97X-D3(BJ)'s orbitals in that basis, with their binding energies from PySCF's G₀W₀ (density-fitted, by analytic continuation), and with no level moved. Each estimates a band of the photoelectron spectrum, without spin–orbit coupling, though beyond about 20 eV a real band often breaks up into satellites. Levels that DFT puts deeper than 40 eV only keep DFT's energies, and are marked so. A level's make-up is Löwdin's, in the free atoms' orbitals.", "dipole_and_polarisability": "ωB97M-V without its VV10 term, in PySCF, with all electrons in x2c-TZVPPall and diffuse functions. The polarisability is the electronic part alone, from the dipole in small static fields."}, "checks_against_measurements": ["On 1 measured peak cross section of a transition metal's compound, BEB on Hartree–Fock's levels is off by 0.30 Å² (2.0%), but that is too few to judge. BEB on G₀W₀'s levels is off by 9.7%.", "The rates, and the cross sections away from the peak, aren't checked.", "On 23 measured first photoelectron bands of transition metals' compounds (mostly closed shells), G₀W₀ is off by a mean of 0.25 eV (2.6%) and at most 0.7 eV, which passes the limit of 5% that was set beforehand. Their deeper levels aren't checked.", "On 16 measured polarisabilities (of hydrides, halides, three metallocenes and OsO4), ωB97M-V is off by a mean of 0.31 Å³ (3.6%), which passes the limit of 6% that was set beforehand, as do its trends. It had no case like this one, so this counts as unchecked."], "doubts": ["Some of these results are doubtful; see the notes after them."], "vertical_ionisation_energy_eV": {"ωB97M-V": 6.15, "PBE0-D3(BJ)": 6.1, "r²SCAN-D4": 6.11, "B2GP-PLYP-D3(BJ)": 6.37}, "Hartree–Fock_orbitals_[binding_eV,kinetic_eV,electrons]": [[6.5, 37.9, 2, "moved to the ionisation energy"], [8.6, 124.9, 2], [9.8, 62.5, 2], [10.7, 157.3, 2], [11.0, 176.9, 2], [11.3, 111.5, 2], [12.2, 126.0, 2], [12.2, 143.2, 2], [12.4, 229.0, 2], [12.5, 168.5, 2], [13.1, 36.5, 2], [13.4, 43.2, 2], [13.9, 58.1, 4], [14.2, 34.0, 4], [14.3, 28.2, 4], [15.0, 33.9, 2], [15.4, 44.8, 2], [15.9, 25.9, 4], [16.3, 56.1, 2], [16.9, 50.8, 2], [17.2, 36.4, 2], [18.0, 29.1, 4], [18.2, 40.4, 2], [19.9, 41.9, 2], [20.8, 43.6, 2], [23.4, 40.4, 2], [24.3, 39.2, 2], [25.1, 36.0, 2], [26.5, 38.5, 2], [27.6, 40.6, 2], [28.5, 43.9, 2], [32.2, 48.4, 4], [35.4, 58.4, 2], [90.7, 137.5, 6], [139.4, 72.2, 2], [305.8, 436.0, 18], [423.0, 601.8, 6]], "BEB_cross_section_Å²": {"8 eV": 0.694, "10 eV": 1.49, "12 eV": 2.47, "15 eV": 4.58, "20 eV": 10.1, "30 eV": 19.0, "50 eV": 27.3, "70 eV": 29.7, "100 eV": 29.7, "200 eV": 24.8, "500 eV": 15.4, "1000 eV": 9.55}, "its_peak": {"eV": 84, "Å²": 30.0}, "BEB_rate_coefficient_for_Maxwellian_electrons_m³_per_s": {"kT = 2 eV": {"value": 1.9e-15, "with_the_methods'_highest_and_lowest_ionisation_energies": [1.7e-15, 1.9e-15]}, "kT = 3 eV": {"value": 9e-15, "with_the_methods'_highest_and_lowest_ionisation_energies": [8.3e-15, 9.1e-15]}, "kT = 5 eV": {"value": 4.3e-14, "with_the_methods'_highest_and_lowest_ionisation_energies": [4.1e-14, 4.3e-14]}, "kT = 10 eV": {"value": 2e-13, "with_the_methods'_highest_and_lowest_ionisation_energies": [2e-13, 2e-13]}}, "on_G₀W₀'s_levels": {"G₀W₀_levels_[binding_eV,kinetic_eV,electrons,make-up]": [[6.3, 44.0, 2, "46% N 2p, 44% C 2p"], [6.8, 151.1, 2, "42% Cu 3d, 36% N 2p"], [7.7, 220.8, 2, "76% Cu 3d"], [8.1, 166.8, 2, "54% Cu 3d, 20% N 2p"], [8.2, 224.1, 2, "82% Cu 3d"], [8.5, 225.8, 2, "84% Cu 3d"], [9.5, 129.9, 2, "44% Cu 3d, 29% N 2p"], [10.0, 116.9, 2, "37% Cu 3d, 35% C 2p"], [10.5, 80.0, 2, "39% N 2p, 22% C 2p"], [10.8, 42.6, 2, "54% C 2p, 22% N 2p"], [12.1, 37.5, 2, "56% C 2p, 29% H 1s"], [12.1, 44.3, 2, "59% C 2p, 22% H 1s"], [13.0, 45.4, 2, "42% C 2p, 39% N 2p"], [13.1, 38.8, 4, "50% C 2p, 26% H 1s"], [13.3, 33.6, 2, "55% C 2p, 33% H 1s"], [13.4, 28.1, 4, "60% C 2p, 34% H 1s"], [13.8, 34.6, 2, "57% C 2p, 29% H 1s"], [14.0, 42.3, 2, "53% C 2p, 29% N 2p"], [14.2, 57.0, 2, "51% C 2p, 26% C 2s"], [14.7, 25.9, 4, "57% C 2p, 25% H 1s"], [15.2, 37.7, 2, "53% C 2p"], [15.5, 34.7, 2, "54% C 2p, 23% N 2p"], [16.3, 39.1, 2, "38% C 2p, 25% N 2p"], [16.7, 29.8, 4, "51% C 2p, 23% H 1s"], [17.6, 42.4, 2, "49% C 2p, 21% C 2s"], [18.9, 43.8, 2, "33% C 2p, 23% N 2p"], [20.4, 41.5, 2, "39% C 2s, 25% H 1s"], [21.4, 40.6, 2, "38% C 2s, 29% H 1s"], [21.9, 36.8, 2, "41% C 2s, 27% H 1s"], [23.0, 39.5, 2, "50% C 2s, 23% H 1s"], [23.5, 41.3, 2, "52% C 2s"], [25.2, 45.8, 2, "40% C 2s, 37% N 2p"], [27.1, 49.1, 4, "39% N 2s, 33% C 2s"], [30.1, 58.9, 2, "50% N 2s, 25% C 2s"], [78.0, 137.4, 6, "100% Cu 3p", "DFT's"], [121.8, 72.0, 2, "99% Cu 3s", "DFT's"], [279.8, 435.5, 18, "99% C 1s", "DFT's"], [391.9, 601.3, 6, "100% N 1s", "DFT's"]], "BEB_cross_section_Å²": {"8 eV": 0.668, "10 eV": 1.84, "12 eV": 3.31, "15 eV": 6.66, "20 eV": 13.9, "30 eV": 24.5, "50 eV": 33.6, "70 eV": 35.9, "100 eV": 35.5, "200 eV": 29.3, "500 eV": 18.0, "1000 eV": 11.2}, "its_peak": {"eV": 79, "Å²": 36.0}, "BEB_rate_coefficient_for_Maxwellian_electrons_m³_per_s": {"kT = 2 eV": 2.3e-15, "kT = 3 eV": 1.2e-14, "kT = 5 eV": 5.7e-14, "kT = 10 eV": 2.6e-13}, "agreement": "Its first level, at 6.31 eV, is 3% above ωB97M-V's vertical ionisation energy. Its peak is 20% above that on Hartree–Fock's levels, and its rate at kT = 3 eV is 31% above theirs."}, "in_ωB97M-V": {"dipole_moment_D": 5.42, "mean_polarisability_Å³": 25.9}, "atoms_in_ωB97X-D3(BJ)_Å": "Cu 0.000 0.000 0.000; C 4.063 -1.055 0.886; C 2.662 -0.472 0.943; N 1.812 -0.730 -0.035; C 2.257 -1.571 -1.138; C 2.369 0.325 2.073; C 1.174 0.999 2.413; C 1.197 1.779 3.716; N 0.072 0.989 1.683; C -1.085 1.733 2.162; H 4.654 -0.758 1.761; H 4.029 -2.156 0.848; H 4.592 -0.719 -0.020; H 3.118 -1.139 -1.682; H 1.435 -1.683 -1.858; H 2.551 -2.585 -0.809; H 3.185 0.437 2.788; H 2.172 1.696 4.212; H 0.987 2.846 3.539; H 0.424 1.410 4.408; H -0.882 2.815 2.267; H -1.907 1.620 1.443; H -1.448 1.371 3.142; C -1.383 -0.191 -1.214; N -2.251 -0.312 -1.979; C -3.311 -0.459 -2.912; H -4.276 -0.318 -2.405; H -3.278 -1.464 -3.356; H -3.207 0.291 -3.708", "notes_on_the_results": {"doubts": ["In the reference determinant of B2GP-PLYP-D3(BJ), Cu(nacnac)(CNMe)⁺ at the neutral's structure is a mixture of spins (⟨S²⟩ is 0.95, against 0.75 for a pure doublet), which makes B2GP-PLYP-D3(BJ) less sure."]}, "run_times": ["ωB97X-D3(BJ) relaxations of a neutral species, with its vibrations, and its single points in four functionals and with spin–orbit coupling, and its ions at that structure, its Hartree–Fock orbitals and its dipole in small fields, in PySCF (29 atoms): 2,311 s on 16 vCPUs (AMD EPYC).", "ωB97X-D3(BJ) single points of a neutral and its cation, with the neutral's Hartree–Fock orbitals and G0W0 levels, in PySCF (29 atoms): 768 s on 16 vCPUs (AMD EPYC)."]}